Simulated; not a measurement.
{"formula": "TaNb4C5", "space_group": "Immm", "property": "surface energy and work function", "of": {"face": "(1 0 5)", "termination": "TaNb4C5, with TaNb4C5 at 2.24 Å beneath it as cut"}, "method": {"name": "r²SCAN on a slab", "program": "dft", "known_error": "In our r²SCAN tests, work functions were 0.2 eV too low on average and up to 0.7 (37 faces of 16 crystals), and five elements' mean surface energies within 21% of measurement; compounds' are untested."}, "notes": ["The surface stress is rough: in our test on one face of a metal, it went from 0.8 to 1.9 N/m with the mesh and the thickness.", "The cut breaks 25.9 Nb–Nb (3.16 to 3.19 Å), 16.0 Nb–C (2.24 to 2.25 Å), 12.0 Ta–Nb (3.17 Å), 4.0 Ta–C (2.22 Å) and 2.0 Ta–Ta (3.16 Å) bonds per nm², for the two new faces together.", "The slab is bare and stoichiometric. A learned potential (PET-OMat) chose its cut and starting positions, from which r²SCAN relaxed it. A reconstruction may have been missed, and no other thickness was tried.", "The values leave out spin–orbit coupling."], "values": {"surface_energy_J_per_m2": 1.6, "work_function_eV": 3.61, "tensile_surface_stress_averaged_over_directions_N_per_m": 4.2, "outer_atoms_move_out_from_slab_middle_A": {"C": 0.05, "Nb": -0.13, "Ta": -0.13}}, "structure": {"cell": {"a": 3.164, "b": 4.479, "c": 15.839}, "sites": [["Ta", "2a", 0, 0, 0], ["Nb", "4i", 0, 0, 0.1999], ["Nb", "4i", 0, 0, 0.3994], ["C", "2d", 0.5, 0, 0.5], ["C", "4j", 0.5, 0, 0.0987], ["C", "4j", 0.5, 0, 0.2998]], "relaxed_in": "r²SCAN", "starting_structure": "a calculated one from the Alexandria database", "slab": {"atoms": 50, "thickness_A": 11.2, "surface_cell": {"a": 4.48, "b": 11.42, "gamma": 101.3}}}, "ground_state": {"method": "r²SCAN", "program": "dft", "energy_above_hull_meV_per_atom": 12, "magnetic_order": "none"}, "run_times": {"this_property": ["The learned potential PET-OMat, first guess at the structure, which DFT may not use (10 atoms): 8 s on 4 vCPUs (Intel Xeon).", "The learned potential PET-OMat, screening and relaxations of candidate slabs, 3 runs (at most 112 atoms): from 50 s (1 face) to 2.2 min (14 faces) on 16 vCPUs (AMD EPYC), summing to 4.1 min.", "r²SCAN relaxation in a fixed cell, 5 runs (cell with vacuum): from 41 s (40 atoms, 54 k-points, 6 steps) to 2.0 min (60 atoms, 30 k-points, 7 steps) on 16 vCPUs (AMD EPYC), summing to 6.0 min.", "r²SCAN single point, 8 runs: from 30 s (10 atoms, 2,016 k-points) to 1.9 min (60 atoms, 63 k-points, cell with vacuum) on 16 vCPUs (AMD EPYC), summing to 7.9 min.", "r²SCAN single point (10 atoms, 1,885 k-points): 3.1 min on 4 vCPUs (AMD EPYC 7R13).", "Together these used 5.0 vCPU-hours.", "These runs were for 5 cuts of its faces together."]}}